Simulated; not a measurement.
{"formula": "VO2", "space_group": "P2_1/c", "property": "magnetic ordering temperature, exchange couplings and magnons", "method": {"name": "r²SCAN+U (U = 1 eV on V) fit to collinear orders' energies, with a classical Monte Carlo", "program": "The DFT code and UppASD 6.0.2", "known_error": "On oxides and fluorides with a U it was mostly too low, and came within a quarter of the measured ordering temperature for 7 of 9 in our first test but only 1 of 11 in a second, where it gave 0.1 to 2 times the measured one, and it was far too high for a ferromagnetic iodide."}, "notes": ["These values belong to the calculated collinear order, which may well not be the real one, and another order would have others.", "The couplings are from the energies of collinear orders, with the relaxed crystal held. 26 runs were made, in cells of up to 24 atoms. The k-meshes have 80 to 160 points.", "The Curie–Weiss temperature is much rougher than an ordering temperature, and can have the wrong sign where couplings compete.", "A coupling's neighbours are the number of such pairs that an atom of its first site has, on average.", "With the same couplings, quantum spins S would have mean-field and Curie–Weiss temperatures (S + 1)/S times as large as these classical ones.", "With a U the couplings and magnons may still be too strong. Classical spins order too low, which can hide that in the temperature.", "The remaining notes are on the crystal's structure and ground state.", "r²SCAN+U can choose the wrong magnetic order, or give one to a crystal that really has none.", "A U can give moments to a compound with one d electron that really has none, as it does the metal SrVO₃, and VO₂, whose ions really pair."], "caution": "Some of these results are doubtful; see the notes after them.", "values": {"curie_temperature_K": 82, "mean_field_temperature_K": 109, "curie_weiss_temperature_K": 109, "model_keeps_the_order": true, "magnon_bandwidth_meV": 106, "spin_wave_stiffness_meV_Å2": 102, "exchange_stiffness_pJ_per_m": 1.4, "mean_spins_with_what_they_induce_μB": {"V": 1.0}, "chief_couplings": [{"pair": "V–V", "distance_Å": 3.09, "neighbours": 1, "J_meV": 1.82}, {"pair": "V–V", "distance_Å": 3.43, "neighbours": 2, "J_meV": 2.51}, {"pair": "V–V", "distance_Å": 3.46, "neighbours": 2, "J_meV": 4.64}, {"pair": "V–V", "distance_Å": 3.52, "neighbours": 2, "J_meV": 2.33}, {"pair": "V–V", "distance_Å": 3.54, "neighbours": 2, "J_meV": 3.71}]}, "measured": ["Measurements find no magnetic order, down to 10 K, by magnetic susceptibility, on a polycrystal (Zhang et al., Scientific Reports, 2018).", "Measured: Curie-Weiss temperature -720 K."], "structure": {"cell": {"a": 5.362, "b": 4.458, "c": 5.351, "beta": 111.95}, "sites": [["V", "4e", 0.2482, 0.01, 0.2363], ["O", "4e", 0.1021, 0.7019, 0.4053], ["O", "4e", 0.4018, 0.2006, 0.6085]], "relaxed_in": "r²SCAN+U (U = 1 eV on V)", "starting_structure": "a measured one from the Crystallography Open Database"}, "ground_state": {"method": "r²SCAN+U", "program": "dft", "energy_above_hull_meV_per_atom": 0, "magnetic_order": "ferromagnetic", "kind_of_order_is_decided_in_this_method": false}, "notes_on_the_results": {"notes": ["They are fitted to E = −Σ J e·e over pairs of unit vectors, so a positive J favours parallel spins. There are 7 couplings, out to 4.3 Å, which take in those of longer bonds. Of the couplings, 2 are too small to tell from none, and taken as none. The fit misses the energies by 0.78 meV per spin, where those energies span 28 meV per spin. So large a misfit could hide weak couplings that matter, so the results are rough.", "All of one atom's couplings add up to: V +28.2 meV.", "In the model this order is stable against every small turn, so no spiral, canting or other order lies lower.", "The magnons are from linear spin-wave theory without anisotropy. Their stiffness is the geometric mean of three principal values that run from 66 to 130 meV Å².", "The remaining notes are on the crystal's structure and ground state.", "The magnetic order is undecided, since the lowest states are too close to rank with confidence.", "The gap depends on the order: in r²SCAN+U and on the same k-points, another state, with opposed spins and no net moment, has a gap that is 0.41 eV wider."]}, "run_times": {"this_property": ["r²SCAN+U single point, 3 runs (12 atoms, 160 k-points, spin-polarised): 53 to 73 s each on 4 vCPUs (Intel Xeon), summing to 3.0 min.", "r²SCAN+U single point, 23 runs (spin-polarised): from 18 s (12 atoms, 160 k-points) to 56 s (24 atoms, 90 k-points) on 16 vCPUs, summing to 13 min.", "UppASD, classical Heisenberg Monte Carlo temperature scan with the model's ground state and spin waves (4 spins and 18 couplings per cell, supercells of some thousands of spins): 24 s on 16 vCPUs (AMD EPYC).", "Together these used 3.7 vCPU-hours."]}}